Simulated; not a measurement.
{"formula": "Sc2Mo4Ni3C3", "space_group": "C2/c", "property": "electric field gradients and quadrupole couplings", "method": {"name": "r²SCAN", "program": "our DFT code", "known_error": "In our tests on 74 crystals, none a known magnet or with a U, 83 quadrupole couplings lay typically 10% from the measured ones, but small ones can be far off, and in four salts with nearly degenerate d orbitals Fe's Mössbauer splittings were mostly 1.6 to 3 times too large."}, "notes": ["The gradients are for atoms at rest. Vzz is the tensor's principal value of largest size. A coupling is the size of eQVzz/h, for the isotope's tabulated quadrupole moment Q (Stone, IAEA, INDC(NDS)-0833, 2021). A site's number counts its element's sites in the structure's order.", "The gradients are those of the magnetic state, whose order, uneven filling of the orbitals or slight distortion can give a site a gradient or an asymmetry that the structure's symmetry forbids. Where it makes a site's atoms differ, the largest is given. An NQR line leaves out the hyperfine field of that order, which would split it."], "caution": "Some of these results are doubtful; see the notes after them.", "structure": {"cell": {"a": 9.103, "b": 5.25, "c": 13.337, "beta": 103.62}, "sites": [["Sc", "8f", 0.0399, 0.0824, 0.8776], ["Mo", "8f", 0.1107, 0.4037, 0.0853], ["Mo", "8f", 0.2276, 0.4206, 0.4148], ["Ni", "4e", 0, 0.4179, 0.25], ["Ni", "8f", 0.2463, 0.1579, 0.2524], ["C", "4c", 0.25, 0.25, 0], ["C", "8f", 0.0839, 0.2511, 0.5001]], "relaxed_in": "r²SCAN", "starting_structure": "a calculated one from the Open Quantum Materials Database"}, "values": {"sites": {"Sc": {"Vzz_1e21_V_per_m2": 2.7, "asymmetry": 0.46, "Vzz_axis": "at 46° to its shortest bond (to C)", "isotope": "45Sc", "quadrupole_coupling_size_MHz": 14.4, "highest_NQR_line_MHz": 3.01}, "Mo1": {"Vzz_1e21_V_per_m2": 3.37, "asymmetry": 0.85, "isotope": "95Mo", "quadrupole_coupling_size_MHz": 1.79, "highest_NQR_line_MHz": 0.486}, "Mo2": {"Vzz_1e21_V_per_m2": -3.14, "asymmetry": 0.96, "isotope": "95Mo", "quadrupole_coupling_size_MHz": 1.67, "highest_NQR_line_MHz": 0.444}, "Ni1": {"Vzz_1e21_V_per_m2": 1.9, "asymmetry": 0.79, "isotope": "61Ni", "quadrupole_coupling_size_MHz": 7.44, "highest_NQR_line_MHz": 4.09}, "Ni2": {"Vzz_1e21_V_per_m2": 2.04, "asymmetry": 0.35, "isotope": "61Ni", "quadrupole_coupling_size_MHz": 7.99, "highest_NQR_line_MHz": 4.08}, "C1": {"Vzz_1e21_V_per_m2": 1.11, "asymmetry": 0.34}, "C2": {"Vzz_1e21_V_per_m2": -1.07, "asymmetry": 0.14}}}, "ground_state": {"method": "r²SCAN", "program": "our DFT code", "energy_above_hull_meV_per_atom": 70, "magnetic_order": "ferromagnetic", "kind_of_order_is_decided_in_this_method": false}, "notes_on_the_results": {"notes": ["The gradient at Ni1 and Ni2 is less sure than the known error says. In our repeats of gradients over 0.3 × 10²¹ V/m² that passed our other checks, our DFT code's and VASP's sizes differed by over a quarter at 17 of 48 sites of Ni and 12 of 44 of Ir, against 4% of all others.", "At Mo1, Mo2, Ni1, Ni2, C1 and C2, a coarser mesh of k-points may change the gradient by up to a quarter, or by 0.04 × 10²¹ V/m² where it is small.", "Where the asymmetry is near 1, Vzz's sign and axis say little.", "The remaining notes are on the crystal's structure and ground state.", "The magnetic order is undecided, since the lowest states are too close to rank with confidence. DFT often gives a metal weak moments that the real one lacks, so this one's may not be real."]}, "run_times": {"this_property": ["Our DFT code, r²SCAN single point with electric field gradients, 2 runs (24 atoms, spin-polarised): 2.5 min (300 k-points) and 6.1 min (676 k-points) on 16 vCPUs (Intel Xeon)."]}}